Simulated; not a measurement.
{"material": "amorphous Cu₅₇W₃₄P₉", "family": "amorphous metals", "design": {"base": "Cu", "second": "P", "second_percent": 9, "third": "W", "third_percent": 34, "fourth": null, "fourth_percent": 0}, "nominal_atomic_percent": {"Cu": 57.0, "P": 9.0, "W": 34.0}, "method": "One cell of this glass, which learned potentials quenched from the melt and DFT then relaxed. One cell's values scatter about the glass's. So fast a quench leaves more disorder than a real glass has, and the composition may really crystallise or unmix. VASP then calculated the cells in r²SCAN at one k-point, without spin. A cell counts as relaxed if no force is over 0.15 eV/Å. For the moduli, our DFT code relaxed the atoms of this cell further, to a tolerance of 0.01 eV/Å, in r²SCAN at one k-point, at VASP's volume and with spin treated as in VASP. Atoms moved by up to 0.38 Å, so the moduli are of a slightly different structure from the other values'. Our DFT code then relaxed the atoms again under each of six strains, at ±1%. A cell gives no moduli if an atom then moves by over 0.15 Å. One k-point is coarse for a metal, so a finer mesh could move the moduli either way. The moduli are Voigt's averages, an upper bound. Neighbours are counted within the mean of their solid-angle shells (but within 0.4 Å of the sum of their covalent radii for a pair of B or P with B, Si, P or Ge), and their means are over the atoms. The mean bond length averages each kind of bond's median. The formation energy is from the elements' crystals and molecules, whose runs had their own cutoff and k-meshes, with no correction.", "check_against_measurements": {"summary": "Against measurements on amorphous metals, this method's mean error, and its root-mean-square error in a change, were: density 3% high and 9% (31 cases); Young's modulus 9% low and 17% (58 cases, and 2 with no value). Over amorphous materials of all sorts, they were 1% high and 2% for 50 bond lengths, and 1% high and 13% for 53 coordination numbers. No formation energy or thermal conductivity was compared. Magnetisations were compared almost only for alloys rich in Fe, Co and Ni. The spins start parallel, so a dilute alloy can keep a moment here and really be no ferromagnet, as Co₄₅Y₅₅ did, with 0.12 T. Moduli for which DFT relaxed the atoms under strain, as here, weren't compared with measurements. In those that were, a learned potential proposed how the atoms shift, which relaxes them less fully, and so gives stiffer values. So this record's method is probably further below measured moduli, on average, than that comparison shows.", "properties": {"density": {"bar": "missed, with an error in a change of 9%, against a bar of 5.5% and 80% for predicting no change", "least_change_taken_as_resolved": "10%"}, "Young's modulus": {"bar": "unchecked", "least_change_taken_as_resolved": "22%"}}}, "caution": "Some of these results are doubtful; see the notes after them.", "atoms_in_the_cell": {"Cu": 57, "P": 9, "W": 34}, "density_g_per_cm3": 12.491, "youngs_modulus_gpa": 104.584, "mean_coordination": 12.0, "mean_bond_length_angstrom": 2.653, "formation_energy_ev_per_atom": 0.238, "bulk_modulus_gpa": 181.986, "shear_modulus_gpa": 37.239, "failures": [], "structure_from_the_learned_potential": {"cubic_cell_side_angstrom": 11.06, "positions_angstrom": {"Cu": [[9.483, 1.183, 0.136], [9.471, 9.933, 7.586], [8.58, 7.071, 1.962], [7.483, 8.433, 10.934], [7.479, 0.389, 9.115], [10.874, 1.03, 3.367], [3.647, 1.338, 8.127], [7.218, 10.852, 0.401], [1.321, 2.726, 7.101], [2.49, 4.902, 6.203], [6.726, 6.783, 8.871], [10.169, 5.319, 2.508], [4.972, 8.061, 7.503], [10.97, 7.782, 2.647], [3.281, 8.752, 5.77], [4.459, 3.688, 7.102], [8.641, 6.211, 10.731], [1.039, 3.201, 2.745], [1.248, 0.43, 8.688], [3.009, 8.391, 3.17], [0.045, 5.284, 6.295], [8.145, 2.603, 9.51], [6.976, 9.254, 8.617], [2.906, 4.973, 2.833], [0.965, 7.723, 4.944], [6.579, 4.352, 8.307], [5.045, 8.298, 9.937], [10.809, 10.339, 1.825], [0.918, 5.47, 4.083], [4.785, 6.521, 2.639], [9.989, 8.218, 0.302], [4.371, 5.919, 8.49], [9.856, 1.041, 8.686], [6.771, 4.481, 10.66], [7.588, 2.454, 0.959], [3.863, 8.214, 0.92], [3.113, 9.474, 8.294], [3.31, 6.576, 4.793], [9.132, 10.033, 10.061], [4.411, 5.921, 10.993], [9.549, 2.914, 2.44], [2.407, 10.872, 2.054], [8.924, 1.844, 4.622], [10.348, 7.818, 6.79], [0.138, 3.099, 4.961], [5.066, 10.77, 9.351], [6.027, 1.821, 10.481], [8.593, 9.506, 1.948], [1.325, 8.652, 0.917], [7.845, 4.717, 1.832], [9.14, 4.302, 4.592], [1.088, 9.821, 3.798], [6.448, 6.555, 0.908], [8.941, 7.866, 8.839], [8.47, 0.742, 2.451], [5.966, 1.918, 7.984], [2.621, 10.132, 10.579]], "P": [[8.825, 4.665, 9.071], [3.091, 2.997, 5.274], [0.201, 10.617, 10.704], [3.161, 10.955, 6.417], [4.762, 10.314, 0.508], [7.816, 8.356, 3.77], [2.156, 2.401, 9.477], [10.895, 3.842, 0.871], [2.374, 6.582, 1.365]], "W": [[5.557, 10.436, 6.679], [7.637, 8.342, 6.262], [7.091, 5.888, 4.089], [1.954, 1.034, 4.718], [4.174, 10.596, 4.064], [3.489, 2.33, 2.785], [9.656, 9.878, 4.83], [7.86, 0.636, 6.596], [4.828, 4.441, 4.403], [6.851, 2.848, 3.421], [2.374, 4.146, 0.446], [3.637, 1.486, 0.25], [0.986, 9.771, 6.635], [9.508, 3.199, 7.098], [1.077, 1.627, 0.541], [4.326, 3.592, 9.787], [5.157, 1.609, 5.271], [2.046, 4.805, 8.774], [9.541, 6.853, 4.595], [1.912, 7.186, 7.315], [7.037, 3.381, 5.983], [0.497, 8.823, 9.112], [7.086, 10.665, 4.336], [0.373, 6.102, 0.102], [2.406, 7.221, 9.877], [5.17, 3.88, 1.583], [10.972, 3.391, 9.577], [5.828, 5.928, 6.323], [8.5, 5.788, 6.818], [10.679, 0.81, 6.195], [5.503, 8.119, 4.666], [5.536, 0.794, 2.259], [10.796, 6.09, 8.716], [5.96, 9.009, 2.23]]}}, "structure_relaxed_by_dft": {"cubic_cell_side_angstrom": 11.051, "positions_angstrom": {"Cu": [[9.358, 1.475, 0.056], [9.448, 10.042, 7.664], [8.416, 7.16, 1.936], [7.492, 8.466, 10.89], [7.503, 0.341, 8.915], [0.053, 0.982, 3.331], [3.528, 1.292, 8.021], [7.171, 10.921, 0.284], [1.38, 2.666, 7.299], [2.263, 4.831, 6.121], [6.765, 6.723, 8.925], [9.904, 5.366, 2.365], [5.015, 8.049, 7.421], [0.08, 7.5, 2.567], [3.254, 8.614, 5.733], [4.348, 3.733, 6.95], [8.638, 6.17, 10.789], [0.909, 3.21, 2.811], [1.197, 0.367, 8.812], [3.037, 8.272, 3.167], [11.039, 5.504, 6.218], [7.981, 2.663, 9.191], [6.894, 9.189, 8.648], [2.903, 4.864, 2.945], [1.096, 7.584, 4.927], [6.383, 4.394, 8.313], [5.002, 8.196, 9.873], [10.786, 10.01, 2.138], [0.72, 5.445, 3.919], [4.865, 6.448, 2.634], [9.989, 8.206, 0.344], [4.369, 5.923, 8.387], [9.838, 1.174, 8.713], [6.732, 4.407, 10.662], [7.39, 2.364, 1.072], [3.925, 8.051, 0.931], [3.163, 9.406, 8.282], [3.56, 6.418, 4.842], [9.211, 10.169, 10.17], [4.385, 5.776, 10.9], [9.398, 2.999, 2.391], [2.293, 10.765, 2.067], [9.286, 1.966, 4.601], [10.287, 7.928, 6.783], [0.358, 3.238, 5.155], [5.071, 10.791, 9.31], [6.015, 1.819, 10.363], [8.491, 9.579, 1.808], [1.399, 8.592, 0.958], [7.48, 4.677, 1.967], [9.205, 4.411, 4.575], [1.243, 9.766, 3.999], [6.367, 6.591, 0.758], [8.943, 7.945, 8.894], [8.719, 0.725, 2.457], [5.858, 1.934, 7.901], [2.665, 9.963, 10.54]], "P": [[8.711, 4.763, 9.043], [3.089, 3.176, 4.939], [0.299, 10.466, 10.991], [3.24, 10.792, 6.393], [4.76, 10.223, 0.449], [7.948, 8.519, 3.778], [2.047, 2.419, 9.52], [10.822, 3.813, 0.885], [2.337, 6.466, 1.414]], "W": [[5.639, 10.497, 6.66], [7.627, 8.485, 6.28], [7.172, 6.061, 4.098], [2.005, 1.097, 4.94], [4.105, 10.564, 4.03], [3.304, 2.182, 2.658], [9.653, 10.067, 4.925], [7.883, 0.798, 6.405], [5.116, 4.255, 4.128], [6.984, 2.55, 3.645], [2.335, 4.094, 0.518], [3.566, 1.363, 0.12], [1.002, 9.721, 6.702], [9.601, 3.365, 7.072], [0.998, 1.637, 0.615], [4.248, 3.502, 9.69], [5.062, 1.623, 5.238], [2.051, 4.807, 8.763], [9.598, 7.007, 4.55], [1.886, 7.145, 7.358], [7.124, 3.402, 6.082], [0.489, 8.803, 9.168], [7.044, 10.716, 4.233], [0.343, 6.056, 0.086], [2.405, 7.161, 9.897], [5.009, 3.643, 1.456], [10.853, 3.46, 9.57], [5.913, 5.927, 6.25], [8.452, 5.923, 6.813], [10.778, 0.901, 6.374], [5.568, 8.264, 4.67], [5.439, 0.714, 2.207], [10.766, 6.123, 8.69], [5.997, 8.957, 2.202]]}}, "notes_on_the_results": {"known_limit": "A later test found that the cells of amorphous Cu₅₇W₃₄P₉ have partly unmixed. On average, W is 51% of the atoms in a cell's richer half and 19% in the other, where a random mix would give about 42% and 26%. The means over the cells may therefore depend on their size, and needn't be a uniform film's."}, "run_times": ["tight r²SCAN relaxation in our DFT code, 6 runs (100 atoms): 32 to 100 s each on 16 vCPUs (AMD EPYC).", "r²SCAN relaxations in our DFT code at a strain of each sign, 19 runs (100 atoms): 63 to 166 s each on 16 vCPUs (AMD EPYC, Intel Xeon)."]}